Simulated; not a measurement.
{"material": "amorphous Ge₂₂Sb₂₀S₃₉Se₁₉", "family": "infrared chalcogenide glasses", "design": {"base": "S", "second": "Sb", "second_percent": 20, "third": "Ge", "third_percent": 22, "fourth": "Se", "fourth_percent": 19}, "nominal_atomic_percent": {"Ge": 22.0, "S": 39.0, "Sb": 20.0, "Se": 19.0}, "method": "One cell of this glass, which learned potentials quenched from the melt and DFT then relaxed. One cell's values scatter about the glass's. The melts were cooled under a load, which was chosen to bring six trial glasses near their measured densities. So fast a quench leaves more disorder than a real glass has, and the composition may really crystallise or unmix. VASP then calculated the cells in r²SCAN+rVV10 at one k-point, without spin. A cell counts as relaxed if no force is over 0.15 eV/Å. A learned potential proposes how the ions follow a strain or a field, and directions in which it slides are pinned. That can leave one cell's modulus a fifth too high. The moduli are Voigt's averages, an upper bound. Neighbours are counted within 0.4 Å of the sum of their covalent radii but not across four-membered rings, and their means are over the atoms. The mean bond length averages each kind of bond's median. The formation energy is from the elements' crystals and molecules, whose runs had their own cutoff and k-meshes, with no correction. The electrons' responses are plain r²SCAN's. The spectrum is of independent electrons on a finer mesh, with the empty bands raised by HSE06's shift. Tauc's line is fitted where α is 100,000 to 400,000 per cm. The index is at 1550 nm, from that spectrum alone. The index leaves out the defects' absorption, below the Tauc gap or under 0.25 eV in r²SCAN. A nearly gapless cell's index can be a fifth from the others'.", "check_against_measurements": {"summary": "Against measurements on chalcogenide films and glasses, this method's mean error, and its root-mean-square error in a change, were: density 3% low and 4% (32 cases, and 1 with no value); Young's modulus 14% low and 20% (32 cases); index 7% high and 11% (18 cases); dielectric constant κ 4% high and 24% (8 cases, and 2 with no value); Tauc gap 22% low and 29% (27 cases). Over amorphous materials of all sorts, they were 1% high and 2% for 50 bond lengths, and 1% high and 13% for 53 coordination numbers. Between like materials the Tauc gap did no better than predicting no change. There were too few cases to judge dielectric constant κ. No formation energy or thermal conductivity was compared.", "properties": {"density": {"bar": "met", "least_change_taken_as_resolved": "10%"}, "Young's modulus": {"bar": "missed, with an error in a change of 20%, against a bar of 13% and 44% for predicting no change", "least_change_taken_as_resolved": "22%"}, "refractive index": {"bar": "missed, with an error in a change of 11%, against a bar of 3.5% and 22% for predicting no change", "least_change_taken_as_resolved": "13%"}, "mean bond length": {"bar": "missed, with an error in a change of 2.7% among films, against a bar of 2% and 22% for predicting no change", "least_change_taken_as_resolved": "4%"}, "mean coordination number": {"bar": "missed, with an error in a change of 13% (15% among films), against a bar of 10% and 69% for predicting no change", "least_change_taken_as_resolved": "17%"}}, "failed": {"Tauc gap, between like materials": "an error in a change of 29%, against a bar of 9% and 24% for predicting no change"}}, "atoms_in_the_cell": {"Ge": 22, "S": 39, "Sb": 20, "Se": 19}, "density_g_per_cm3": 4.073, "youngs_modulus_gpa": 21.507, "mean_coordination": 2.66, "mean_bond_length_angstrom": 2.422, "formation_energy_ev_per_atom": -0.21, "static_dielectric_constant": 14.703, "refractive_index": 2.819, "tauc_gap_ev": 1.428, "bulk_modulus_gpa": 17.699, "shear_modulus_gpa": 8.288, "electronic_dielectric_constant": 7.99, "hse06_gap_between_levels_at_gamma_ev": 1.22, "failures": [], "structure_from_the_learned_potential": {"cubic_cell_side_angstrom": 14.019, "positions_angstrom": {"Ge": [[1.066, 0.172, 0.385], [12.681, 3.254, 9.914], [12.35, 6.285, 3.35], [3.731, 3.107, 0.357], [3.822, 12.668, 1.104], [1.48, 4.167, 0.975], [13.914, 9.405, 7.602], [5.904, 8.321, 12.495], [7.524, 4.009, 2.944], [0.324, 11.699, 6.639], [4.209, 8.335, 8.864], [1.295, 6.499, 1.788], [6.058, 10.348, 5.22], [12.024, 9.619, 4.681], [11.346, 11.744, 12.863], [5.532, 1.797, 1.61], [3.327, 0.422, 8.338], [10.47, 13.918, 0.827], [4.809, 3.355, 4.728], [9.394, 5.022, 4.918], [1.997, 1.637, 5.767], [6.922, 2.377, 9.577]], "S": [[2.36, 12.753, 9.401], [5.496, 4.854, 3.225], [0.509, 4.421, 12.936], [11.22, 1.878, 0.118], [5.821, 13.744, 0.606], [6.784, 12.351, 4.493], [10.854, 3.941, 11.062], [8.314, 6.18, 6.493], [12.072, 12.336, 7.413], [7.482, 9.777, 6.908], [7.527, 2.764, 1.113], [11.378, 8.267, 2.967], [11.959, 2.293, 8.038], [13.812, 1.651, 11.012], [10.243, 7.231, 9.786], [9.151, 12.602, 9.52], [12.068, 12.292, 0.881], [2.538, 0.022, 2.246], [6.317, 7.965, 10.258], [10.182, 10.959, 4.484], [13.628, 9.094, 9.866], [8.867, 5.791, 2.871], [4.716, 10.839, 1.961], [3.604, 6.118, 9.521], [2.772, 1.48, 13.054], [8.645, 1.687, 8.198], [12.532, 12.308, 11.089], [0.356, 2.49, 2.007], [8.435, 3.019, 4.743], [3.562, 0.058, 6.137], [3.374, 7.243, 1.906], [0.472, 6.51, 3.889], [12.087, 5.194, 1.386], [1.651, 8.037, 7.296], [3.977, 10.651, 5.862], [7.68, 1.545, 11.569], [5.699, 11.298, 8.976], [3.049, 9.575, 10.757], [5.197, 3.696, 6.872]], "Sb": [[11.142, 6.352, 11.916], [6.839, 5.077, 9.632], [10.612, 13.201, 5.556], [7.344, 4.706, 12.509], [1.827, 3.06, 11.282], [2.746, 8.601, 5.13], [8.833, 8.539, 5.284], [8.159, 13.331, 7.347], [9.767, 0.728, 10.597], [0.033, 6.746, 11.417], [2.459, 9.486, 0.992], [9.616, 5.078, 8.685], [7.52, 10.203, 10.162], [3.247, 7.99, 12.702], [7.284, 11.824, 2.159], [11.951, 2.892, 2.263], [3.192, 5.306, 7.24], [13.638, 0.438, 7.89], [4.242, 11.873, 10.907], [11.466, 10.323, 9.948]], "Se": [[4.635, 6.998, 5.869], [13.96, 10.863, 4.338], [5.051, 0.885, 9.866], [1.885, 2.372, 8.089], [0.103, 7.983, 0.393], [7.582, 7.069, 13.586], [6.625, 10.624, 12.616], [11.914, 8.362, 6.684], [5.558, 1.253, 3.916], [11.727, 4.938, 5.214], [9.063, 13.929, 2.68], [0.035, 5.082, 9.331], [2.483, 3.456, 4.362], [6.807, 8.783, 3.581], [2.346, 12.079, 13.385], [10.728, 9.513, 12.396], [4.682, 4.518, 12.704], [9.305, 13.056, 12.9], [13.842, 0.897, 5.29]]}}, "structure_relaxed_by_dft": {"cubic_cell_side_angstrom": 14.036, "positions_angstrom": {"Ge": [[1.236, 0.222, 0.362], [12.563, 3.126, 9.843], [12.266, 6.35, 3.349], [3.725, 3.481, 0.477], [4.057, 12.6, 1.157], [1.325, 4.334, 0.751], [13.822, 9.484, 7.551], [5.913, 8.351, 12.37], [7.483, 4.079, 2.859], [0.384, 11.697, 6.497], [4.207, 8.389, 8.743], [1.049, 6.6, 1.606], [6.009, 10.318, 5.165], [11.945, 9.674, 4.638], [11.852, 11.142, 0.21], [5.459, 1.669, 1.484], [3.311, 0.463, 8.4], [10.699, 14.031, 0.958], [4.836, 3.4, 4.719], [9.343, 5.08, 4.871], [2.092, 1.652, 5.787], [7.009, 2.174, 9.649]], "S": [[2.367, 12.764, 9.392], [5.519, 5.01, 3.328], [0.005, 4.433, 12.872], [11.075, 2.039, 0.157], [6.178, 13.395, 0.869], [6.63, 12.34, 4.401], [10.681, 3.684, 10.934], [8.177, 6.195, 6.416], [12.159, 12.36, 7.24], [7.41, 9.714, 6.856], [7.489, 2.851, 1.062], [11.304, 8.331, 2.924], [11.833, 2.055, 8.0], [13.762, 1.581, 10.982], [10.284, 7.044, 9.526], [9.429, 12.589, 9.464], [12.501, 13.017, 1.677], [2.748, 0.007, 2.223], [6.309, 7.968, 10.138], [10.157, 11.068, 4.425], [13.69, 9.109, 9.806], [8.832, 5.897, 2.834], [4.458, 10.564, 1.916], [3.538, 6.207, 9.46], [2.739, 1.775, 13.102], [8.307, 1.688, 7.888], [13.544, 11.395, 12.672], [0.363, 2.62, 1.9], [8.448, 3.066, 4.633], [3.715, 0.144, 6.224], [3.127, 7.395, 1.72], [0.382, 6.644, 3.776], [11.953, 5.231, 1.422], [1.547, 8.098, 7.204], [3.935, 10.675, 5.843], [7.769, 1.208, 11.597], [5.792, 11.389, 8.837], [3.087, 9.682, 10.644], [5.137, 3.772, 6.891]], "Sb": [[10.955, 6.762, 11.862], [6.872, 4.858, 9.63], [10.689, 13.293, 5.387], [7.203, 4.654, 12.536], [1.603, 3.185, 11.341], [2.674, 8.661, 5.048], [8.68, 8.36, 5.242], [8.265, 13.317, 7.376], [9.996, 0.414, 11.053], [13.943, 6.728, 11.603], [2.338, 9.697, 0.79], [9.686, 4.761, 8.844], [7.597, 10.186, 9.992], [3.212, 8.097, 12.567], [7.702, 11.83, 2.255], [11.988, 2.931, 2.289], [3.096, 5.326, 7.211], [13.628, 0.381, 7.856], [4.366, 11.954, 10.814], [12.184, 10.818, 10.733]], "Se": [[4.514, 6.993, 5.812], [13.981, 10.779, 4.257], [4.919, 0.996, 10.042], [1.849, 2.378, 8.094], [13.812, 7.995, 0.181], [7.632, 7.094, 13.406], [6.684, 10.65, 12.458], [11.784, 8.506, 6.682], [5.693, 1.366, 3.947], [11.679, 5.06, 5.251], [9.028, 0.05, 2.69], [13.846, 5.012, 9.328], [2.494, 3.426, 4.316], [6.664, 8.672, 3.598], [2.682, 12.266, 13.305], [10.477, 9.326, 12.045], [4.595, 4.744, 12.561], [9.793, 12.718, 13.166], [14.007, 0.788, 5.252]]}}, "run_times": ["melt and quench on a learned NEP in LAMMPS, and an anneal on PET-MAD-S 1.6, 6 runs (100 atoms): 959 to 1,001 s each on 4 vCPUs (AMD EPYC).", "r²SCAN+rVV10 relaxation in VASP, 6 runs (100 atoms): 412 to 3,378 s each on 16 vCPUs (AMD EPYC, Intel Xeon).", "r²SCAN response to a field in VASP, 4 runs (100 atoms): 1,427 to 3,302 s each on 16 vCPUs (AMD EPYC).", "r²SCAN+rVV10 force constants in VASP, 4 runs (100 atoms): 411 to 780 s each on 16 vCPUs (AMD EPYC, Intel Xeon).", "r²SCAN+rVV10 elastic constants in VASP, 5 runs (100 atoms): 642 to 1,162 s each on 16 vCPUs (AMD EPYC, Intel Xeon).", "HSE06 levels in VASP, 4 runs (100 atoms): 145 to 196 s each on 16 vCPUs (AMD EPYC, Intel Xeon).", "r²SCAN optical spectrum in VASP, 4 runs (100 atoms): 452 to 703 s each on 16 vCPUs (AMD EPYC, Intel Xeon).", "r²SCAN+rVV10 elastic constants in VASP, with no result: 233 s on 16 vCPUs (AMD EPYC)."]}